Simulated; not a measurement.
{"formula": "KFeCl3", "space_group": "C2/m", "property": "effective masses", "method": {"name": "r²SCAN+U+rVV10 without spin–orbit coupling or phonons, as the bare bands' conductivity masses, averaged over each edge's carriers at 300 K", "program": "The DFT code and BoltzTraP2 26.3.1"}, "notes": ["A carrier's mass is the harmonic mean over directions.", "The distance to the next band is the least at one k-point, among the states within 0.1 eV of the edge.", "The masses are averaged over magnetic domains.", "The moments are held in their order, which a real crystal may have lost at 300 K. Another order, even of nearly the same energy, can halve or double a heavy mass.", "Values are capped at 50 mₑ. A heavier mass is only rough, and the interpolation's noise can make it far too light.", "These masses can depend strongly on the U, and with the same U two codes differed by a quarter in one of our tests. Real carriers in such a crystal may hop as small polarons, which are left out.", "The remaining notes are on the crystal's structure and ground state.", "In our tests on five chlorides and bromides, the gap in r²SCAN with a U was up to 1.5 eV too narrow.", "r²SCAN+U+rVV10 can choose the wrong magnetic order, or give one to a crystal that really has none."], "caution": "Some of these results are doubtful; see the notes after them.", "structure": {"cell": {"a": 12.602, "b": 9.549, "c": 4.457, "beta": 89.11}, "sites": [["K", "4i", 0.2175, 0, 0.7472], ["Fe", "4g", 0, 0.3192, 0], ["Cl", "4i", 0.3966, 0, 0.2393], ["Cl", "8j", 0.1275, 0.2026, 0.2535]], "relaxed_in": "r²SCAN+U+rVV10 (U = 2.5 eV on Fe)", "starting_structure": "a calculated one from the Alexandria database"}, "values": {"electron_mass_mₑ": "over 50", "electron_masses_by_direction_mₑ": {"at 19° from the normal to the bc plane": "over 50", "along b": "over 50", "at 19° from c": "over 50"}, "electron_density_of_states_mass_mₑ": 24, "effective_density_of_conduction_states_at_300_K_per_cm3": 3e+21, "distance_to_the_next_conduction_band_of_its_spin_eV": 0.06, "hole_mass_mₑ": "over 50", "hole_masses_by_direction_mₑ": {"at 16° from [101]": "over 50", "along b": "over 50", "at 35° from [10−1]": "over 50"}, "hole_density_of_states_mass_mₑ": 22, "effective_density_of_valence_states_at_300_K_per_cm3": 2.6e+21, "distance_to_the_next_valence_band_of_its_spin_eV": 0.18}, "ground_state": {"method": "r²SCAN+U+rVV10", "program": "dft", "energy_above_hull_meV_per_atom": 68, "magnetic_order": "antiferromagnetic"}, "notes_on_the_results": {"notes": ["Electrons: 380 mₑ at 19° from the normal to the bc plane, 680 along b and 930 at 19° from c, with a harmonic mean of 580. Their density-of-states mass, with all bands and valleys, is 24.4 mₑ. At the edge's own wavevector, the next band of its spin lies 0.08 eV higher. Among the states within 0.1 eV of the edge, that vertical distance falls to about 0.06 eV.", "Holes: 110 mₑ at 16° from [101], 280 along b and 2600 at 35° from [10−1], with a harmonic mean of 230. Their density-of-states mass, with all bands and valleys, is 22.2 mₑ. At the edge's own wavevector, the next band of its spin lies 0.20 eV lower. Among the states within 0.1 eV of the edge, that vertical distance falls to about 0.18 eV.", "The magnetic cell is twice as large as the crystal's primitive cell. That folds the bands, so the next band can be the same one, brought from another wavevector.", "The remaining notes are on the crystal's structure and ground state.", "The crystal lies 68 meV per atom above another structure of this formula, a measured one (COD 1523981) in space group Pnma."], "on_the_method": {"known_error": "We have no test on magnets or on bands as narrow as its electrons' and holes', whose masses depend strongly on the functional and the U, and whose real carriers often hop as small polarons."}}, "run_times": {"this_property": ["r²SCAN+U+rVV10 single point with band energies, 4 runs (20 atoms, 90 k-points, spin-polarised): from 49 s (bands at 40 k-points) to 3.5 min (bands at 320 k-points) on 16 vCPUs (Intel Xeon), summing to 8.1 min.", "BoltzTraP2, band interpolation and Boltzmann transport (20 atoms, 14 bands, 61 irreducible k-points): 5 s on 4 vCPUs (AMD EPYC).", "Together these used 2.2 vCPU-hours."]}}